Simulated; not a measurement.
{"formula": "Pt", "space_group": "I4/mmm", "property": "relaxed structure and formation energy", "method": {"name": "r²SCAN", "program": "our DFT code", "known_error": "On elements in our tests, it missed measured volumes by 1.5% on average. Its competing phases and elements may have used any of our builds. Put on one zero, their energies agreed within 0.13 meV per atom in nine of ten, but about one magnetic run in fifty ended in another state."}, "notes": ["A learned potential took the relaxation's first steps, and DFT finished it. No distortion of lower symmetry was looked for, except any that an order of spins or orbitals brings, so the crystal may be unstable against one.", "The values with spin–orbit coupling rest on a further run, with no atom moved. All the others leave it out. In our tests on six compounds, our DFT code and VASP differed by 0.01 eV per atom on average in the coupling's effect on the formation energy.", "The hull is built from a list of measured and predicted phases of these elements, in the same method. Most of those were relaxed by a learned potential and then loosely by DFT, which in a few left the potential's cell as it was.", "In our tests the cohesive energies of 22 transition metals missed by 0.4 eV per atom on average, and a compound carries its elements' errors in proportion.", "The states at the Fermi level are averaged over about 0.1 eV.", "A label such as Pt1 counts that element's sites, in the structure's order.", "The formation energy is relative to fcc Pt."], "values": {"formation_energy_eV_per_atom": 0.079, "energy_above_hull_meV_per_atom": 79, "cohesive_energy_eV_per_atom": 5.6, "band_gap_eV": 0.0, "states_at_fermi_level_per_eV_per_atom": 0.98, "unenhanced_sommerfeld_coefficient_mJ_per_K2_per_mol_of_atoms": 2.32, "density_g_per_cm3": 19.9, "volume_Å3_per_atom": 16.28, "magnetic_order": "none", "formation_energy_with_spin_orbit_eV_per_atom": 0.092, "band_gap_with_spin_orbit_eV": 0.0, "states_at_fermi_level_with_spin_orbit_per_eV_per_atom": 1.01, "dimensions_of_bonding": 3, "is_polar": false, "nearest_neighbours_Å": {"Pt–Pt": 2.62}, "neighbours": {"Pt1": "10 Pt at 2.62 to 2.85 Å", "Pt2": "11 Pt at 2.70 to 2.87 Å"}}, "measured": ["Measured on Pt (Fm-3m): Sommerfeld coefficient 7 mJ/(K²·mol of atoms) (low-temperature limit).", "Measured on Pt (Fm-3m): Sommerfeld coefficient 6.82 mJ/(K²·mol of atoms).", "Measured on Pt (Fm-3m): Sommerfeld coefficient 6.7 mJ/(K²·mol of atoms) (calorimetry).", "Measured on Pt (Fm-3m): band gap 0 eV (a metal, no gap).", "Measured on Pt (phase not stated): band gap 0 eV (a metal, no gap).", "Measured on Pt (Fm-3m): cohesive energy 5.85 eV per atom (298 K).", "Measured on Pt (Fm-3m): cohesive energy 5.6 eV per atom (sublimation energy).", "Measured on Pt (Fm-3m): density 21.4 g/cm³ (at STP).", "Measured on Pt (cubic, Fm-3m): density 21.4 g/cm³.", "Measured on Pt (Fm-3m): volume 15.08 Å³/atom (diffraction).", "Measured on Pt (Fm-3m): volume 15.09 Å³/atom (diffraction)."], "structure": {"cell": {"a": 8.2, "c": 3.873}, "sites": [["Pt", "8h", 0.34, 0.34, 0], ["Pt", "8i", 0.3249, 0, 0]], "relaxed_in": "r²SCAN", "before_relaxation": {"source": "a calculated one from the Alexandria database", "space_group": "I4/mmm", "cell": {"a": 8.241, "c": 3.928}, "sites": [["Pt", "8h", 0.3395, 0.3395, 0], ["Pt", "8i", 0.3248, 0, 0]]}}, "repeats": [{"of": "relaxation and ground state", "report": ["VASP relaxed Pt again in r²SCAN, from our DFT code's structure but with its own starting spins, with VASP's own PAW files and energies of the elements. Our DFT code's values are in brackets.", "It has space group I4/mmm, with a = 8.203 Å (8.200 Å), c = 3.870 Å (3.873 Å), and no atom shifted by more than 0.001 Å within the cell.", "Formation energy: 0.079 eV per atom (0.079).", "Volume: 16.28 Å³ per atom (16.28).", "Gap: 0.00 eV (0.00)."], "run_times": {"this_calculation": ["The learned potential PET-OMat, finite-difference Hessian to precondition DFT's relaxation, 2 runs (8 atoms): 9 to 16 s each on 4 vCPUs (AMD EPYC)."]}}], "notes_on_the_results": {"notes": ["Another structure of this formula, a measured one (COD 4334349) in space group Fm-3m, lies 78 meV per atom below the crystal. That structure has a formation energy of 0.002 eV per atom and 15.3 Å³ per atom, and is listed with 1 atom in its primitive cell. On its own mesh of k-points, that structure's gap is zero in r²SCAN.", "No lower state came from starting with parallel spins."]}, "run_times": {"relaxation_and_ground_state": ["The learned potential PET-MAD, first guess at the structure, which DFT may not use (8 atoms): 16 s on 4 vCPUs (AMD EPYC).", "Our DFT code, r²SCAN single point, 4 runs (8 atoms): from 10 s (81 k-points, spin-polarised) to 30 s (648 k-points) on 4 vCPUs (Intel Xeon), summing to 67 s.", "Our DFT code, r²SCAN relaxation (8 atoms, 320 k-points, 5 steps): 27 s on 4 vCPUs (Intel Xeon).", "Our DFT code, r²SCAN relaxation (8 atoms, 648 k-points, 4 steps): 6 s on 16 vCPUs (AMD EPYC).", "Our DFT code, r²SCAN single point with band energies (8 atoms, 320 k-points, bands at 159 k-points): 47 s on 4 vCPUs (Intel Xeon).", "Our DFT code, r²SCAN single point with density of states (8 atoms, 192 k-points, 1,536-point k-mesh for the density of states): 31 s on 4 vCPUs (Intel Xeon).", "Our DFT code, r²SCAN+SOC single point with density of states (8 atoms, 192 k-points, 1,536-point k-mesh for the density of states): 12 s on 16 vCPUs (AMD EPYC).", "Together these used 17 vCPU-minutes."]}}